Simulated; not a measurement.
{"formula": "CaMg2Pd2Sn2", "space_group": "R-3m", "property": "plasma frequency and Fermi velocity", "method": {"name": "r²SCAN", "program": "The DFT code and BoltzTraP2 26.3.1", "known_error": "In our tests on 28 metals, its plasma frequencies missed the measured ones by 13% in the median and were mostly too high, most of all in the magnets Fe and FeSn, at 1.7 and 2.6 times the measured."}, "notes": ["BoltzTraP2 interpolated the bands from 1008 irreducible k-points. The sums over the Fermi surface are at 300 K, without spin–orbit coupling. The plasma frequency is Drude's, unscreened. All electrons are taken to have one mean free path λ, which isn't calculated. Correlations that make electrons heavier are left out."], "structure": {"cell": {"a": 4.518, "c": 25.744}, "sites": [["Ca", "3a", 0, 0, 0], ["Mg", "6c", 0, 0, 0.1389], ["Pd", "6c", 0, 0, 0.4421], ["Sn", "6c", 0, 0, 0.2563]], "relaxed_in": "r²SCAN", "starting_structure": "a calculated one from the Alexandria database"}, "values": {"plasma_frequency_eV": 4.65, "rms_fermi_velocity_1e5_m_per_s": 6.2, "resistivity_times_mean_free_path_1e-16_ohm_m2": 15.3, "lowest_plasma_frequency_eV": 2.58, "highest_plasma_frequency_eV": 5.4, "resistivity_times_mean_free_path_along_best_axis_1e-16_ohm_m2": 11.6, "resistivity_times_mean_free_path_along_worst_axis_1e-16_ohm_m2": 43.0}, "ground_state": {"method": "r²SCAN", "program": "dft", "energy_above_hull_meV_per_atom": 85, "magnetic_order": "none"}, "notes_on_the_results": {"notes": ["The plasma frequency is 5.40 eV in the ab plane and 2.58 along c, with a root mean square of 4.65. On their own k-mesh, these sums have 0.47 states per eV and atom at the Fermi level.", "The resistivity times λ is 11.6 × 10⁻¹⁶ Ω m² in the ab plane and 43.0 along c, with a harmonic mean of 15.3."]}, "run_times": {"this_property": ["r²SCAN single point with band energies, 2 runs (7 atoms, 338 k-points): 13 s (bands at 58 k-points) and 17 s (bands at 144 k-points) on 4 vCPUs.", "r²SCAN single point with band energies, 5 runs (7 atoms, 338 k-points): from 11 s to 17 s (both of those: bands at 320 k-points) on 16 vCPUs (AMD EPYC), summing to 71 s.", "BoltzTraP2, band interpolation and Boltzmann transport, 4 runs (7 atoms, 6 bands): from 10 s (144 irreducible k-points) to 16 s (1,008 irreducible k-points) on 4 vCPUs (AMD EPYC), summing to 49 s.", "Together these used 24 vCPU-minutes."]}}